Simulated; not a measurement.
{"formula": "HfRhGe", "space_group": "P-62m", "property": "relaxed structure and formation energy", "method": {"name": "r²SCAN", "program": "dft", "known_error": "On alloys and other crystals with few anions or none in our tests, it missed measured formation enthalpies by 0.05 eV per atom and volumes by 1.5% on average. Its competing phases and elements may have used one too. Put on one zero, their energies agreed within 0.13 meV per atom in nine of ten, but about one magnetic run in fifty ended in another state."}, "notes": ["A learned potential took the relaxation's first steps, and DFT finished it. No distortion of lower symmetry was looked for, except any that an order of spins or orbitals brings, so the crystal may be unstable against one.", "The values with spin–orbit coupling rest on a further run, with no atom moved. All the others leave it out.", "The hull is built from a list of measured and predicted phases of these elements, in the same method. Most of those were relaxed by a learned potential and then loosely by DFT, which in a few left the potential's cell as it was.", "In our tests the cohesive energies of 22 transition metals missed by 0.4 eV per atom on average, and a compound carries its elements' errors in proportion.", "The states at the Fermi level are averaged over about 0.1 eV.", "A label such as Ge1 counts that element's sites, in the structure's order.", "The formation energy is relative to hcp Hf, fcc Rh and diamond Ge.", "A real form can lie above another if it is made at high pressure or temperature. DFT can also misrank two forms, as r²SCAN puts rutile above anatase, and hcp Co above bcc."], "structure": {"cell": {"a": 6.569, "c": 3.925}, "sites": [["Hf", "3f", 0.4261, 0, 0], ["Rh", "3g", 0.7522, 0, 0.5], ["Ge", "1a", 0, 0, 0], ["Ge", "2d", "1/3", "2/3", 0.5]], "relaxed_in": "r²SCAN", "before_relaxation": {"source": "a calculated one from the Materials Project", "space_group": "P-62m", "cell": {"a": 6.57, "c": 3.914}, "sites": [["Hf", "3f", 0.4263, 0, 0], ["Rh", "3g", 0.7516, 0, 0.5], ["Ge", "1a", 0, 0, 0], ["Ge", "2d", "1/3", "2/3", 0.5]]}}, "values": {"formation_energy_eV_per_atom": -0.925, "energy_above_hull_meV_per_atom": 9, "cohesive_energy_eV_per_atom": 6.15, "band_gap_eV": 0.0, "states_at_fermi_level_per_eV_per_atom": 0.56, "unenhanced_sommerfeld_coefficient_mJ_per_K2_per_mol_of_atoms": 1.33, "density_g_per_cm3": 12.02, "volume_Å3_per_atom": 16.3, "magnetic_order": "none", "formation_energy_with_spin_orbit_eV_per_atom": -0.925, "band_gap_with_spin_orbit_eV": 0.0, "states_at_fermi_level_with_spin_orbit_per_eV_per_atom": 0.56, "dimensions_of_bonding": 3, "is_polar": false, "nearest_neighbours_Å": {"Rh–Ge": 2.52, "Hf–Ge": 2.77}, "neighbours": {"Hf": "5 Ge (4 at 2.77 and 1 at 2.80 Å), 6 Rh (2 at 2.91 and 4 at 3.13 Å) and 4 Hf at 3.39 Å", "Rh": "4 Ge (2 at 2.52 and 2 at 2.55 Å), 2 Rh at 2.82 Å and 6 Hf (2 at 2.91 and 4 at 3.13 Å)", "Ge1": "6 Rh at 2.55 Å and 3 Hf at 2.80 Å", "Ge2": "3 Rh at 2.52 Å and 6 Hf at 2.77 Å"}, "shortest_distances_of_other_pairs_Å": {"Ge–Ge": 3.79}, "lowest_mixture_of_other_formulas": [{"formula": "Hf4Rh7Ge6", "space_group": "Im-3m", "share_of_atoms": 0.675, "formation_energy_eV_per_atom": -0.866, "structure_is_by_analogy": true}, {"formula": "Hf5Ge4", "space_group": "Pnma", "share_of_atoms": 0.214, "formation_energy_eV_per_atom": -0.763, "structure_is_from": "the Materials Project"}, {"formula": "HfRh", "space_group": "Cmcm", "share_of_atoms": 0.111, "formation_energy_eV_per_atom": -0.946, "structure_is_by_analogy": true}], "energy_above_that_mixture_meV_per_atom": -72}, "measured": ["The measured Debye temperature is 310 K, from the low-temperature heat capacity, on a single crystal (Kneidinger, thesis, 2014).", "The measured electron–phonon coupling is about 0.49, by McMillan's formula from the critical temperature, on a single crystal (Kneidinger, thesis, 2014)."], "notes_on_the_results": {"notes": ["The crystal lies 9 meV per atom above another structure of this formula, one from the Materials Project in space group Pnma. That structure has a formation energy of −0.935 eV per atom and 16.4 Å³ per atom, and is listed with 12 atoms in its primitive cell. On its own mesh of k-points, that structure's gap is zero in r²SCAN. The Materials Project or the COD lists a sample in that space group.", "The relaxed crystal is itself among the listed phases, one from the Materials Project, and the Materials Project or the COD lists a sample in its space group.", "No lower state came from starting with parallel or opposed spins."]}, "run_times": {"relaxation_and_ground_state": ["r²SCAN single point, 11 runs: from 10 s (9 atoms, 243 k-points, light settings) to 52 s (18 atoms, 135 k-points, spin-polarised, light settings) on 4 vCPUs, summing to 4.3 min.", "r²SCAN single point, 3 runs (18 atoms, spin-polarised, light settings): from 32 s (180 k-points) to 37 s (162 k-points) on 16 vCPUs (AMD EPYC), summing to 1.8 min.", "r²SCAN relaxation (9 atoms, 360 k-points, 5 steps): 25 s on 4 vCPUs (AMD EPYC).", "r²SCAN single point with band energies (9 atoms, 360 k-points, bands at 144 k-points): 36 s on 4 vCPUs (AMD EPYC).", "r²SCAN single point with density of states (9 atoms, 200 k-points, 1,600-point k-mesh for the density of states): 26 s on 4 vCPUs (AMD EPYC).", "r²SCAN+SOC single point with density of states (9 atoms, 200 k-points, 1,600-point k-mesh for the density of states): 35 s on 16 vCPUs (AMD EPYC).", "Together these used 60 vCPU-minutes."]}}